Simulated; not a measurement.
{"formula": "Cs3RbAu2As2", "space_group": "Pm", "property": "Mössbauer parameters", "of": {"nucleus": "197Au"}, "method": {"name": "r²SCAN+rVV10", "program": "dft", "known_error": "Those of linear gold(I) were 11 to 38% too small, and those of square-planar gold(III) up to 1.9 mm/s off, most of all where the measured one is near zero."}, "notes": ["Spin–orbit coupling is left out, which can move the gradients at and beside Au. In our tests it moved some heavy elements' by next to nothing, and Bi's in Bi₂Se₃ by over half.", "The line was fitted to shifts from −1.47 to +2.45 mm/s, so one outside that range may be further off."], "caution": "The crystal's structure or ground state is in some doubt; see the notes after the results.", "structure": {"cell": {"a": 6.515, "b": 6.558, "c": 6.852, "beta": 108.87}, "sites": [["Cs", "1a", 0, 0, 0], ["Cs", "1a", 0.3526, 0, 0.666], ["Cs", "1b", 0.0662, 0.5, 0.3381], ["Rb", "1b", 0.7184, 0.5, 0.6663], ["Au", "2c", 0.5326, 0.2492, 0.1737], ["As", "1a", 0.7684, 0, 0.4221], ["As", "1b", 0.3105, 0.5, 0.9175]], "relaxed_in": "r²SCAN+rVV10", "starting_structure": "a calculated one from the Open Quantum Materials Database"}, "values": {"sites": {"Au": {"isomer_shift_mm_per_s": null, "quadrupole_splitting_mm_per_s": -5.68, "Vzz_1e21_V_per_m2": -53.5, "asymmetry": 0.03, "Vzz_axis": "towards a neighbouring As"}}}, "ground_state": {"method": "r²SCAN+rVV10", "program": "dft", "energy_above_hull_meV_per_atom": 3, "magnetic_order": "none"}, "notes_on_the_results": {"notes": ["The parameters are for atoms at rest. Velocities are for the γ ray of 77.3 keV. The splitting has the sign of eQVzz, for the ground level's tabulated quadrupole moment Q of +547 mb (Stone, IAEA, INDC(NDS)-0833, 2021).", "At Au the isomer shift comes out as +4.05 mm/s.", "By Löwdin's projections in the DFT code, Au's d orbitals hold 9.68 electrons, and dxy + dx²−y² − (dxz + dyz)/2 − dz² is +0.17, with z along the axis of Vzz. These counts move charge from anions to cations, so they compare only between sites with like neighbours, and to about 0.03 electron. A positive imbalance makes Vzz more positive, but uneven p orbitals, which aren't counted, often outweigh it.", "The isomer shift is against a source in Pt, from the density at the nucleus by a straight line that is fitted to the measured shifts of 12 sites. It misses those by nearly a fifth of their range, so the shift isn't given as a value.", "The remaining notes are on the crystal's structure and ground state.", "At its size, the gap in r²SCAN+rVV10 is typically 20 to 40% too narrow, by our tests, and can be under half the real one."]}, "run_times": {"this_property": ["r²SCAN+rVV10 single point with electric field gradients (8 atoms, 150 k-points): 34 s on 4 vCPUs (Intel Xeon).", "r²SCAN+rVV10 single point (8 atoms, 150 k-points): 81 s on 4 vCPUs (Intel Xeon).", "Together these used 7.7 vCPU-minutes."]}}